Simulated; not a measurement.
{"formula": "AgUBr6", "space_group": "P-31m", "property": "refractive index and optical absorption", "method": {"name": "r²SCAN+rVV10 by independent particles, moved to HSE06's gap, without excitons, local fields, phonons or spin–orbit coupling", "program": "dft", "known_error": "We have no test on magnets, and in our tests on 54 other crystals with direct gaps over 1.2 eV, it missed the refractive index measured below the gap by 3% on average."}, "notes": ["Spin–orbit coupling, which is left out, splits a partly filled f shell, and may change the gap and this spectrum markedly.", "The onsets share the error of HSE06's gap. We have no test on such magnets, and in our tests on four magnetic dioxides of actinides HSE06 missed the measured gap by 0.3 eV on average.", "The remaining notes are on the crystal's structure and ground state.", "A partly filled 5f shell has several states in r²SCAN, and a calculation can end in one that is up to 0.1 eV per atom above the lowest, with another gap and another ranking of the magnetic orders.", "The ground state's moments on uranium are the spins alone, without the orbital moments that spin–orbit coupling brings. The real moments on uranium, and their order, may be quite different, or they may vanish.", "r²SCAN puts the filled 5f levels of uranium too high and the empty ones too low, so the real gap may be much wider than r²SCAN's, as it was by 1.5 to 2 eV in our tests of three dioxides.", "With spin–orbit coupling a gap in r²SCAN+rVV10 is usually too narrow, so it needn't be nearer the real one than the gap without.", "r²SCAN+rVV10 can choose the wrong magnetic order, or give one to a crystal that really has none."], "caution": "The crystal's structure or ground state is in some doubt; see the notes after the results.", "values": {"refractive_index_at_long_wavelengths": 2.09, "electronic_permittivity": 4.35, "refractive_index_at_589_nm": 2.31, "refractive_index_at_589_nm_by_polarisation": {"across c": 2.2, "along c": 2.51}, "birefringence_at_long_wavelengths": 0.132, "birefringence_at_589_nm": 0.313, "abbe_number": null, "onset_of_direct_absorption_at_1_per_μm_eV": 2.26, "onset_above_band_gap_eV": 0.02, "onset_of_direct_absorption_at_10_per_μm_eV": 2.54, "direct_absorption_at_589_nm_per_μm": 0, "efficiency_of_an_ideal_solar_cell_0.5_μm_thick_by_direct_absorption_percent": 17.1}, "structure": {"cell": {"a": 6.693, "c": 6.749}, "sites": [["Ag", "1a", 0, 0, 0], ["U", "1b", 0, 0, 0.5], ["Br", "6k", 0.3275, 0, 0.2666]], "relaxed_in": "r²SCAN+rVV10", "starting_structure": "a guess, made by putting other elements into another crystal's structure, and relaxing or resizing it with learned potentials"}, "ground_state": {"method": "r²SCAN+rVV10", "program": "dft", "energy_above_hull_meV_per_atom": 5, "magnetic_order": "ferromagnetic", "kind_of_order_is_decided_in_this_method": false}, "notes_on_the_results": {"notes": ["Every transition is moved up by 0.94 eV, which makes the least direct gap 2.24 eV, as in HSE06. That is also its band gap.", "The transition across r²SCAN+rVV10's least direct gap, at M, is weak: its Kane energy 2|p|²/m is 0.06 eV, as a mean over polarisations (0.00 across c and 0.17 along c). The first transition at that point whose mean Kane energy is 1 eV or more lies 2.97 eV higher.", "Some polarisation reaches 1 per μm at 2.24 eV, and at 2.32 eV all of them do, a spread of 0.08 eV. By axis, it is first reached at 2.32 eV across c and 2.24 eV along c.", "Up to 9 eV, the mean ε₂, smoothed by 0.1 eV, has 5 peaks, of which the lowest in energy and the most prominent are 2.1 at 2.6 eV, 2.2 at 3.7 eV, 3.6 at 5.5 eV and 3.2 at 7.0 eV.", "The mean index rises by 0.2984 from 656 to 486 nm, for an Abbe number of 4.4, which doesn't count, since the crystal absorbs at or near those wavelengths.", "Sunlight (AM1.5G) offers 10.0 mA/cm² above the band gap of 2.24 eV, of which a film 500 nm thick on a mirror, with no reflection at its front, absorbs 9.6. With only the radiative loss of a perfect absorber with that gap, a film's efficiency would be 17.1%.", "In a magnet one shift for all transitions is crude, and those within an ion's own shell, which colour many such crystals, are missing. Local fields would lower the index and the absorption most for light polarised perpendicular to its chains. With uranium, spin–orbit coupling could lower the edge by anything from almost nothing to about 1.2 eV, and no value from this spectrum is corrected for that. If p, d or f levels of uranium form a band edge, spin–orbit coupling mixes them, which can brighten a weak or forbidden transition, though not one that parity forbids, and can shrink the spread between polarisations. r²SCAN+rVV10 misplaces the f levels of uranium, so the transitions from or to them are unreliable.", "The remaining notes are on the crystal's structure and ground state.", "The crystal's relaxation began in space group C2 with 8 atoms in the primitive cell, and ended within 0.03 Å of the higher symmetry of space group P-31m.", "The crystal lies 5 meV per atom above another structure of this formula, one from Alexandria in space group C2/m.", "The magnetic order is undecided, since the lowest states are too close to rank with confidence."]}, "run_times": {"this_property": ["HSE06 single point with band energies, 2 runs (8 atoms, 3×3×3 k-mesh, bands at 8 k-points, spin-polarised): 2.5 to 3.5 min each on 16 vCPUs (Intel Xeon).", "PBEsol+U single point, 2 runs (8 atoms, 12 k-points, spin-polarised): 10 to 11 s each on 4 vCPUs (Intel Xeon).", "PBEsol+U search for the lowest filling of the orbitals (8 atoms, 12 k-points, spin-polarised, light settings): 1.9 min on 4 vCPUs (Intel Xeon).", "r²SCAN+rVV10 single point with independent-particle optics, 2 runs (8 atoms, 180 k-points, spin-polarised): 50 s (1 k-point for the optics, 26 empty bands) and 2.9 min (58 empty bands, k·p interpolation between the k-points) on 16 vCPUs (Intel Xeon).", "Together these used 2.8 vCPU-hours."]}}